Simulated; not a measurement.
{"formula": "Ce2O2S", "space_group": "P-3m1", "property": "a calculation that gave no result", "of": {"calculation": "an absorption spectrum", "settings": {"gap": "HSE06", "wavelength": 589, "thickness": 500}}, "method": {"name": "an absorption spectrum, for the crystal as relaxed in r²SCAN", "program": "dft"}, "notes": ["The remaining notes are on the crystal's structure and ground state.", "r²SCAN leaves the 4f electron of trivalent Ce at the Fermi level, which can make an insulator a metal. A partly filled 4f shell has several states in r²SCAN, and a calculation can end in one that is up to 0.1 eV per atom above the lowest.", "Beside the open 4f shell of trivalent Ce, Eu or Yb, the gap in r²SCAN usually opens at the 4f levels, and was 4 to 8 times too narrow in our tests on five oxides.", "r²SCAN can choose the wrong magnetic order, or give one to a crystal that really has none."], "caution": "The crystal's structure or ground state is in some doubt; see the notes after the results.", "structure": {"cell": {"a": 3.989, "c": 6.896}, "sites": [["Ce", "2d", "1/3", "2/3", 0.2811], ["O", "2d", "1/3", "2/3", 0.6284], ["S", "1a", 0, 0, 0]], "relaxed_in": "r²SCAN", "starting_structure": "a calculated one from the Materials Project"}, "ground_state": {"method": "r²SCAN", "program": "dft", "energy_above_hull_meV_per_atom": 0, "magnetic_order": "ferromagnetic", "kind_of_order_is_decided_in_this_method": false}, "notes_on_the_results": {"notes": ["The electrons settled in another state when the spectrum was calculated.", "The remaining notes are on the crystal's structure and ground state.", "The magnetic order is undecided, since no other order was obtained on this structure.", "The gap depends on the order: in r²SCAN and on the same k-points, another state, with opposed spins and no net moment, has a gap that is 0.20 eV wider.", "A distortion to a lower symmetry shifts atoms by up to 0.01 Å, which is averaged out in the structure that is given."]}, "run_times": {"this_calculation": ["r²SCAN single point with independent-particle optics (5 atoms, 384 k-points, 1 k-point for the optics, 31 empty bands, spin-polarised): 3.9 min on 4 vCPUs (AMD EPYC)."]}}